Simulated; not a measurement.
{"formula": "Cr4GaAl", "space_group": "P4/mmm", "property": "Bader charges", "method": {"name": "r²SCAN, with Bader's analysis of the density", "program": "our DFT code", "known_error": "In our tests on over 100 crystals, our DFT code's and VASP's mean charges of an element differed by 0.01 e in the median, and by about 0.3 e at most, in perchlorates, where our DFT code's match a calculation with all the electrons."}, "notes": ["Sites are numbered by element in the order of the structure's list, and are given only where an element's atoms differ by 0.05 e or more.", "A Bader charge is not an oxidation state: in a salt it's usually smaller, and in an alloy it also counts how the atoms share the space.", "Our own script averages the atoms' charges, and gives any maximum of the density on a bond between two like atoms of a non-metal or metalloid to those atoms.", "Electrons between the atoms, as in an electride, count as an atom's unless the density has a maximum there.", "The remaining notes are on the crystal's structure and ground state.", "r²SCAN puts the magnetic metals Cr, Fe and Co too low in energy beside many of their compounds, so one that has been made can seem unstable, most of all where that element is among its competing phases.", "r²SCAN can give a metal moments that are too large, or that the real one lacks, and can choose the wrong order."], "structure": {"cell": {"a": 3.02, "c": 8.821}, "sites": [["Cr", "2g", 0, 0, 0.3258], ["Cr", "2h", 0.5, 0.5, 0.1733], ["Ga", "1a", 0, 0, 0], ["Al", "1d", 0.5, 0.5, 0.5]], "relaxed_in": "r²SCAN", "starting_structure": "a calculated one from the Open Quantum Materials Database"}, "values": {"mean_charges_e": {"Cr": 0.01, "Ga": -0.49, "Al": 0.45}, "charges_of_unlike_sites_e": {"Cr1": -0.17, "Cr2": 0.18}, "mean_basin_volumes_Å3": {"Cr": 13.3, "Ga": 15.5, "Al": 11.9}}, "ground_state": {"method": "r²SCAN", "program": "our DFT code", "energy_above_hull_meV_per_atom": 17, "magnetic_order": "ferrimagnetic"}, "run_times": {"this_property": ["Our DFT code, r²SCAN single point with Bader charges (6 atoms, 1,024 k-points, spin-polarised): 46 s on 4 vCPUs (AMD EPYC)."]}}